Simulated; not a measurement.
{"formula": "Cs6PoCl4", "space_group": "Cmcm", "property": "relaxed structure and formation energy", "method": {"name": "r²SCAN+rVV10", "program": "our DFT code", "known_error": "On compounds with a large volume per atom in our tests, it missed measured formation enthalpies by 0.06 eV per atom and volumes by 1.7% on average."}, "notes": ["A learned potential took the relaxation's first steps, and DFT finished it. No distortion of lower symmetry was looked for, except any that an order of spins or orbitals brings, so the crystal may be unstable against one.", "The values with spin–orbit coupling rest on a further run, with no atom moved. All the others leave it out. In our tests on six compounds, our DFT code and VASP differed by 0.01 eV per atom on average in the coupling's effect on the formation energy.", "The hull is built from a list of measured and predicted phases of these elements, in the same method. Most of those were relaxed by a learned potential and then loosely by DFT, which in a few left the potential's cell as it was.", "Without spin–orbit coupling, which lowers free atoms of Tl, Pb, Bi and Po, the cohesive energy is too high.", "The density takes Po's mass number as 209.", "A label such as Cs1 counts that element's sites, in the structure's order.", "The formation energy is relative to bcc Cs, simple cubic Po and Cl₂ molecules.", "Our list of phases has no other structure of this formula, so none was compared.", "Nearly all the compounds of Po from which the hull is built are copies of like elements' compounds, so a missing competing phase is likelier than usual.", "Polonium has no stable isotope, so this crystal is radioactive.", "Without spin–orbit coupling, the gap in r²SCAN+rVV10 of a compound of Pb, Bi or Po can be far wider than the real one, as it is in PbTe and Bi₂Te₃.", "With spin–orbit coupling a gap in r²SCAN+rVV10 is usually too narrow, so it needn't be nearer the real one than the gap without."], "caution": "Some of these results are doubtful; see the notes after them.", "values": {"formation_energy_eV_per_atom": -1.956, "energy_above_hull_meV_per_atom": 56, "cohesive_energy_eV_per_atom": 3.08, "band_gap_eV": 1.87, "gap_is_direct": false, "least_direct_gap_eV": 1.92, "density_g_per_cm3": 3.88, "volume_Å3_per_atom": 44.71, "magnetic_order": "none", "formation_energy_with_spin_orbit_eV_per_atom": -1.94, "band_gap_with_spin_orbit_eV": 1.53, "least_direct_gap_with_spin_orbit_eV": 1.53, "dimensions_of_bonding": 3, "is_polar": false, "nearest_neighbours_Å": {"Cs–Cl": 3.38, "Cs–Po": 3.78}, "neighbours": {"Cs1": "6 Cl (2 at 3.38 and 4 at 3.48 Å) [CsCl₆ octahedron, angles 82 to 98°]", "Cs2": "2 Cl at 3.38 Å (151° apart), 3 Po (2 at 3.78 and 1 at 4.59 Å) and 4 Cs at 4.56 Å", "Cs3": "5 Cl (2 at 3.47 and 3 at 3.48 Å) and 1 Po at 4.38 Å", "Cs4": "3 Cl (1 at 3.39 and 2 at 3.50 Å) and 2 Po at 3.87 Å [CsCl₃, with angles of 88 and 98°]", "Po": "9 Cs (6 at 3.78 to 3.87 and 3 at 4.38 to 4.59 Å)", "Cl1 and Cl2": "6 Cs at 3.38 to 3.50 Å"}, "lowest_mixture_of_other_formulas": [{"formula": "CsCl", "space_group": "Pm-3m", "share_of_atoms": 0.727, "formation_energy_eV_per_atom": -2.341, "structure_is_from": "the Materials Project"}, {"formula": "Cs2Po", "space_group": "P6_3/mmc", "share_of_atoms": 0.273, "formation_energy_eV_per_atom": -1.135, "structure_is_by_analogy": true}], "energy_above_that_mixture_meV_per_atom": 56}, "structure": {"cell": {"a": 5.26, "b": 14.621, "c": 25.582}, "sites": [["Cs", "4a", 0, 0, 0], ["Cs", "4c", 0, 0.1454, 0.25], ["Cs", "8f", 0, 0.2689, 0.5887], ["Cs", "8f", 0, 0.4451, 0.1601], ["Po", "4c", 0, 0.8311, 0.25], ["Cl", "8f", 0, 0.0882, 0.1222], ["Cl", "8f", 0, 0.3581, 0.0372]], "relaxed_in": "r²SCAN+rVV10", "before_relaxation": {"source": "a guess, made by putting other elements into another crystal's structure, with its cell estimated from like compounds, by learned potentials and a fit to DFT's volumes", "space_group": "Cmcm", "cell": {"a": 5.1, "b": 16.266, "c": 24.809}, "sites": [["Cs", "4a", 0, 0, 0], ["Cs", "4c", 0, 0.178, 0.25], ["Cs", "8f", 0, 0.2644, 0.5913], ["Cs", "8f", 0, 0.4518, 0.161], ["Po", "4c", 0, 0.8415, 0.25], ["Cl", "8f", 0, 0.0954, 0.1234], ["Cl", "8f", 0, 0.3604, 0.036]]}}, "notes_on_the_results": {"notes": ["The crystal's relaxation moved far from the starting structure.", "No moments survive from a start with parallel spins.", "The band gap is indirect, from the zone-boundary point k = (0, 1, 0) to Γ. The least direct gap lies at Γ. Here k is in the reciprocal axes of the conventional cell."]}, "run_times": {"relaxation_and_ground_state": ["The learned potential PET-MAD, first guess at the structure, which DFT may not use (22 atoms): 10 s on 4 vCPUs (AMD EPYC).", "Our DFT code, r²SCAN+rVV10 single point (22 atoms, 12 k-points, spin-polarised): 83 s on 16 vCPUs (Intel Xeon).", "Our DFT code, r²SCAN+rVV10 single point (22 atoms, 12 k-points): 73 s on 4 vCPUs (Intel Xeon).", "Our DFT code, r²SCAN+rVV10 relaxation, unconverged (22 atoms, 12 k-points, 31 steps): 10 min on 16 vCPUs (Intel Xeon).", "Our DFT code, r²SCAN+rVV10 relaxation, 2 runs (22 atoms, 2 steps): 55 s (15 k-points) and 70 s (40 k-points) on 16 vCPUs (Intel Xeon).", "Our DFT code, r²SCAN+rVV10 single point with band energies, 2 runs (22 atoms, 15 k-points): 31 s (bands at 16 k-points) and 2.3 min (bands at 38 k-points) on 16 vCPUs (Intel Xeon).", "Our DFT code, r²SCAN+rVV10+SOC single point with band energies, 2 runs (22 atoms, 12 k-points): 5.7 min (bands at 12 k-points) and 45 min (with a search for the band edges over many further k-points) on 16 vCPUs (Intel Xeon).", "Together these used 18 vCPU-hours."]}}